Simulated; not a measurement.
{"formula": "MnAg5Au6", "space_group": "Immm", "property": "Mössbauer parameters", "of": {"nucleus": "197Au"}, "method": {"name": "r²SCAN", "program": "dft", "known_error": "Those of linear gold(I) were 11 to 38% too small, and those of square-planar gold(III) up to 1.9 mm/s off, most of all where the measured one is near zero. These runs use the DFT code's usual PAW data, as the ground state did."}, "notes": ["The hyperfine field rests on the calculated magnetic order, leaves out its orbital and dipolar parts, which can be as large, and isn't given as a value. It has hardly been tested at this nucleus, and may be several times off.", "Spin–orbit coupling is left out, which can move the gradients at and beside Au. In our tests it moved some heavy elements' by next to nothing, and Bi's in Bi₂Se₃ by over half.", "The gradients are those of the magnetic state, whose order, uneven filling of the orbitals or slight distortion can give a site a gradient or an asymmetry that the structure's symmetry forbids.", "A range runs over a site's atoms, which the magnetic state makes differ.", "The remaining notes are on the crystal's structure and ground state.", "A non-collinear magnetic order, of which none was calculated, may be lower.", "r²SCAN can give a metal moments that are too large, or that the real one lacks, and can choose the wrong order."], "caution": "Some of these results are doubtful; see the notes after them.", "values": {"sites": {"Au1": {"isomer_shift_mm_per_s": null, "quadrupole_splitting_mm_per_s": 0.78, "Vzz_1e21_V_per_m2": 7.07, "asymmetry": 0.54, "Vzz_axis": "along b", "contact_hyperfine_field_T": null}, "Au2": {"isomer_shift_mm_per_s": null, "quadrupole_splitting_mm_per_s": {"from": 0.54, "to": 0.58}, "Vzz_1e21_V_per_m2": {"from": 5.03, "to": 5.41}, "asymmetry": {"from": 0.28, "to": 0.35}, "Vzz_axis": "at 34° to its shortest bond (to Mn)", "contact_hyperfine_field_T": null}}}, "structure": {"cell": {"a": 4.123, "b": 8.151, "c": 12.309}, "sites": [["Mn", "2a", 0, 0, 0], ["Ag", "2d", 0.5, 0, 0.5], ["Ag", "4i", 0, 0, 0.3369], ["Ag", "4j", 0.5, 0, 0.1708], ["Au", "4h", 0, 0.2615, 0.5], ["Au", "8l", 0, 0.2446, 0.1646]], "relaxed_in": "r²SCAN", "starting_structure": "a calculated one from the Alexandria database"}, "ground_state": {"method": "r²SCAN", "program": "dft", "energy_above_hull_meV_per_atom": 16, "magnetic_order": "antiferromagnetic"}, "notes_on_the_results": {"notes": ["The parameters are for atoms at rest. Velocities are for the γ ray of 77.3 keV. The splitting has the sign of eQVzz, for the ground level's tabulated quadrupole moment Q of +547 mb (Stone, IAEA, INDC(NDS)-0833, 2021). A site's number counts its element's sites in the structure's order.", "At Au1 the isomer shift comes out as +1.38 mm/s.", "At Au1 the calculation gives a contact hyperfine field of size 71.0 T.", "At Au2 the isomer shift comes out as +1.06 to +1.08 mm/s.", "At Au2, a coarser mesh of k-points changes the quadrupole splitting by 0.04 mm/s.", "At Au2 the calculation gives a contact hyperfine field of size 30.1 to 43.9 T.", "By Löwdin's projections in the DFT code, Au1's d orbitals hold 9.77 electrons, and dxy + dx²−y² − (dxz + dyz)/2 − dz² is −0.01, with z along the axis of Vzz; Au2's d orbitals hold 9.78 electrons, and dxy + dx²−y² − (dxz + dyz)/2 − dz² is 0.00, with z along the axis of Vzz. These counts move charge from anions to cations, so they compare only between sites with like neighbours, and to about 0.03 electron. A positive imbalance makes Vzz more positive, but uneven p orbitals, which aren't counted, often outweigh it.", "The isomer shift is against a source in Pt, from the density at the nucleus by a straight line that is fitted to the measured shifts of 12 sites. It misses those by nearly a fifth of their range, so the shift isn't given as a value."]}, "run_times": {"this_property": ["r²SCAN single point with electric field gradients (24 atoms, 540 k-points, spin-polarised): 5.2 min on 60 vCPUs (Intel Xeon).", "r²SCAN single point with electric field gradients on a coarser k-mesh as a check, 3 runs (24 atoms, 225 k-points, spin-polarised): 1.9 to 3.9 min each on 16 vCPUs (Intel Xeon), summing to 7.8 min.", "r²SCAN search for the lowest filling of the orbitals with electric field gradients on a coarser k-mesh as a check (24 atoms, 225 k-points, spin-polarised): 2.9 min on 16 vCPUs (Intel Xeon).", "r²SCAN single point (24 atoms, 288 k-points, spin-polarised): 1.8 min on 16 vCPUs (AMD EPYC).", "Together these used 8.5 vCPU-hours."]}}